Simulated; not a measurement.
{"formula": "La3AgGa3", "space_group": "C2/m", "property": "relaxed structure and formation energy", "method": {"name": "r²SCAN", "program": "dft", "known_error": "On alloys and other crystals with few anions or none in our tests, it missed measured formation enthalpies by 0.05 eV per atom and volumes by 1.5% on average. Its competing phases and elements may have used any of our builds. Put on one zero, their energies agreed within 0.13 meV per atom in nine of ten, but about one magnetic run in fifty ended in another state."}, "notes": ["A learned potential took the relaxation's first steps, and DFT finished it. No distortion of lower symmetry was looked for, except any that an order of spins or orbitals brings, so the crystal may be unstable against one.", "The hull is built from a list of measured and predicted phases of these elements, in the same method. Most of those were relaxed by a learned potential and then loosely by DFT, which in a few left the potential's cell as it was.", "In our tests the cohesive energies of 22 transition metals missed by 0.4 eV per atom on average, and a compound carries its elements' errors in proportion.", "The states at the Fermi level are averaged over about 0.1 eV.", "A label such as La1 counts that element's sites, in the structure's order.", "The formation energy is relative to double hcp La, fcc Ag and α-Ga.", "Our list of phases has no other structure of this formula, so none was compared."], "structure": {"cell": {"a": 11.081, "b": 4.662, "c": 15.251, "beta": 110.85}, "sites": [["La", "4i", 0.0183, 0, 0.2716], ["La", "4i", 0.1795, 0, 0.5745], ["La", "4i", 0.3279, 0, 0.8844], ["Ag", "4i", 0.3679, 0, 0.1097], ["Ga", "4i", 0.0775, 0, 0.9562], ["Ga", "4i", 0.3119, 0, 0.2753], ["Ga", "4i", 0.4727, 0, 0.5764]], "relaxed_in": "r²SCAN", "before_relaxation": {"source": "a calculated one from the Alexandria database", "space_group": "C2/m", "cell": {"a": 11.104, "b": 4.674, "c": 15.102, "beta": 110.32}, "sites": [["La", "4i", 0.0122, 0, 0.2713], ["La", "4i", 0.1809, 0, 0.5698], ["La", "4i", 0.3362, 0, 0.8805], ["Ag", "4i", 0.3558, 0, 0.1061], ["Ga", "4i", 0.0834, 0, 0.9582], ["Ga", "4i", 0.3044, 0, 0.2764], ["Ga", "4i", 0.476, 0, 0.5788]]}}, "values": {"formation_energy_eV_per_atom": -0.614, "energy_above_hull_meV_per_atom": 23, "cohesive_energy_eV_per_atom": 3.93, "band_gap_eV": 0.0, "states_at_fermi_level_per_eV_per_atom": 0.52, "unenhanced_sommerfeld_coefficient_mJ_per_K2_per_mol_of_atoms": 1.24, "density_g_per_cm3": 6.62, "volume_Å3_per_atom": 26.3, "magnetic_order": "none", "dimensions_of_bonding": 3, "is_polar": false, "nearest_neighbours_Å": {"Ga–Ga": 2.52, "Ag–Ga": 2.69, "La–Ag": 3.21, "La–Ga": 3.23}, "neighbours": {"La1": "6 Ga at 3.23 to 3.28 Å, 2 Ag at 3.37 Å and 6 La at 3.72 to 4.11 Å", "La2": "7 Ga at 3.24 to 3.29 Å and 6 La at 3.74 to 4.07 Å", "La3": "4 Ag (2 at 3.21, 1 at 3.30 and 1 at 3.34 Å), 7 Ga at 3.26 to 3.48 Å and 4 La (1 at 3.72, 2 at 4.11 and 1 at 4.17 Å)", "Ag": "4 Ga (2 at 2.69, 1 at 2.81 and 1 at 3.24 Å) and 6 La at 3.21 to 3.37 Å", "Ga1": "1 Ga at 2.52 Å, 3 Ag (2 at 2.69 and 1 at 3.24 Å) and 6 La at 3.25 to 3.48 Å", "Ga2": "1 Ga at 2.64 Å, 1 Ag at 2.81 Å (Ga–Ga–Ag 110°) and 7 La at 3.23 to 3.33 Å", "Ga3": "2 Ga at 2.61 and 2.64 Å (110° apart) and 7 La at 3.24 to 3.29 Å"}, "lowest_mixture_of_other_formulas": [{"formula": "LaGa", "space_group": "Cmcm", "share_of_atoms": 0.571, "formation_energy_eV_per_atom": -0.69, "structure_is_from": "the Materials Project"}, {"formula": "LaAgGa", "space_group": "Imm2", "share_of_atoms": 0.429, "formation_energy_eV_per_atom": -0.565, "structure_is_by_analogy": true}], "energy_above_that_mixture_meV_per_atom": 23}, "notes_on_the_results": {"notes": ["No lower state came from starting with parallel or opposed spins."]}, "run_times": {"relaxation_and_ground_state": ["The learned potential PET-MAD, first guess at the structure, which DFT may not use (14 atoms): 12 s on 4 vCPUs (AMD EPYC).", "r²SCAN single point (14 atoms, 36 k-points, spin-polarised): 57 s on 4 vCPUs (AMD EPYC).", "r²SCAN single point, 11 runs: from 9 s (14 atoms, 120 k-points, light settings) to 55 s (28 atoms, 60 k-points, spin-polarised, light settings) on 16 vCPUs (AMD EPYC), summing to 4.7 min.", "r²SCAN relaxation (14 atoms, 120 k-points, 7 steps): 31 s on 16 vCPUs (AMD EPYC).", "r²SCAN single point with band energies (14 atoms, 144 k-points, bands at 215 k-points): 35 s on 16 vCPUs (AMD EPYC).", "Together these used 97 vCPU-minutes."]}}